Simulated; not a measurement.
{"formula": "Sc12MgCo5", "space_group": "Immm", "property": "electric field gradients and quadrupole couplings", "method": {"name": "r²SCAN", "program": "dft", "known_error": "In our tests on 74 crystals, none a known magnet or with a U, 83 quadrupole couplings lay typically 10% from the measured ones, but small ones can be far off, and in four salts with nearly degenerate d orbitals Fe's Mössbauer splittings were mostly 1.6 to 3 times too large."}, "notes": ["The gradients are for atoms at rest. Vzz is the tensor's principal value of largest size. A coupling is the size of eQVzz/h, for the isotope's tabulated quadrupole moment Q (Stone, IAEA, INDC(NDS)-0833, 2021). A site's number counts its element's sites in the structure's order.", "The gradients are those of the magnetic state, whose order, uneven filling of the orbitals or slight distortion can give a site a gradient or an asymmetry that the structure's symmetry forbids. Where it makes a site's atoms differ, the largest is given. An NQR line leaves out the hyperfine field of that order, which would split it.", "The remaining notes are on the crystal's structure and ground state.", "r²SCAN puts the magnetic metals Cr, Fe and Co too low in energy beside many of their compounds, so one that has been made can seem unstable, most of all where that element is among its competing phases.", "r²SCAN can give a metal moments that are too large, or that the real one lacks, and can choose the wrong order."], "caution": "Some of these results are doubtful; see the notes after them.", "structure": {"cell": {"a": 8.739, "b": 8.708, "c": 9.345}, "sites": [["Sc", "8l", 0, 0.3035, 0.188], ["Sc", "8m", 0.1973, 0, 0.2822], ["Sc", "8n", 0.3168, 0.2198, 0], ["Mg", "2a", 0, 0, 0], ["Co", "2c", 0.5, 0.5, 0], ["Co", "4f", 0.1299, 0.5, 0], ["Co", "4j", 0.5, 0, 0.1162]], "relaxed_in": "r²SCAN", "starting_structure": "a calculated one from the Alexandria database"}, "values": {"sites": {"Sc1": {"Vzz_1e21_V_per_m2": -0.99, "asymmetry": 0.74, "Vzz_axis": "at 54° to its shortest bond (to Co)", "isotope": "45Sc", "quadrupole_coupling_size_MHz": 5.25, "highest_NQR_line_MHz": 1.06}, "Sc2": {"Vzz_1e21_V_per_m2": 2.25, "asymmetry": 0.61, "Vzz_axis": "along b", "isotope": "45Sc", "quadrupole_coupling_size_MHz": 12.0, "highest_NQR_line_MHz": 2.46}, "Sc3": {"Vzz_1e21_V_per_m2": -2.67, "asymmetry": 0.38, "Vzz_axis": "towards a neighbouring Co", "isotope": "45Sc", "quadrupole_coupling_size_MHz": 14.2, "highest_NQR_line_MHz": 3.0}, "Mg": {"Vzz_1e21_V_per_m2": -0.89, "asymmetry": 0.51, "isotope": "25Mg", "quadrupole_coupling_size_MHz": 4.28, "highest_NQR_line_MHz": 1.23}, "Co1": {"Vzz_1e21_V_per_m2": -4.25, "asymmetry": 0.56, "isotope": "59Co", "quadrupole_coupling_size_MHz": 43.2, "highest_NQR_line_MHz": 8.96}, "Co2": {"Vzz_1e21_V_per_m2": 2.68, "asymmetry": 0.4, "isotope": "59Co", "quadrupole_coupling_size_MHz": 27.2, "highest_NQR_line_MHz": 5.73}, "Co3": {"Vzz_1e21_V_per_m2": -4.74, "asymmetry": 0.86, "isotope": "59Co", "quadrupole_coupling_size_MHz": 48.1, "highest_NQR_line_MHz": 9.49}}}, "ground_state": {"method": "r²SCAN", "program": "dft", "energy_above_hull_meV_per_atom": 48, "magnetic_order": "antiferromagnetic", "kind_of_order_is_decided_in_this_method": false}, "notes_on_the_results": {"notes": ["At Mg, Co1, Co2 and Co3, a coarser mesh of k-points may change the gradient by up to a quarter, or by 0.04 × 10²¹ V/m² where it is small.", "Where the asymmetry is near 1, Vzz's sign and axis say little.", "The remaining notes are on the crystal's structure and ground state.", "The magnetic order is undecided, since the lowest states are too close to rank with confidence."]}, "run_times": {"this_property": ["r²SCAN single point with electric field gradients, 2 runs (36 atoms, spin-polarised): 4.7 min (96 k-points) and 7.0 min (150 k-points) on 16 vCPUs (AMD EPYC)."]}}